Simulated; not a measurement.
{"formula": "BaNbO2N", "space_group": "P4mm", "property": "lattice thermal conductivity", "of": {"temperature_K": 300}, "method": {"name": "the phonons' Boltzmann equation with three-phonon, four-phonon and isotope scattering, and wave-like tunnelling between branches, on forces from r²SCAN", "program": "The DFT code, phono3py 4.13 and FourPhonon 1.3, with our own scripts for the force constants", "known_error": "In our test of r²SCAN near 300 K on 44 crystals that are bonded in three dimensions, it lay typically 13% above single crystals' measured values and 50% above polycrystals', and one in ten was off by a factor of 2."}, "notes": ["The conductivity is a mean over directions, for the perfect lattice as it is at 0 K, whether or not that survives to this temperature.", "The force constants were fitted to the forces in 138 randomly displaced supercells, with Born charges found by perturbation theory with r²SCAN.", "The strongest bonds set the cubic forces' share, which says little of a loosely held atom.", "The carriers' medians are weighted by the heat that each mode carries, and that of the free path needn't be the product of the other two. These medians follow whichever modes still carry the heat, so more scattering can raise them.", "Branches are counted from the lowest at each wavevector.", "The phonons' mesh has 2,925 wavevectors, and a listed mode's share of the heat is that of all its equivalent wavevectors together. The modes nearest Γ also stand for the longer waves that the mesh misses, so their shares, and those of the lowest frequencies, depend on the mesh.", "Tunnelling between branches is in the conductivity, and is left out of the shares of the heat and of the medians.", "The crystal is taken as perfectly ordered, and any mixing of its elements on one kind of site, as in a solid solution, would usually lower the conductivity, and greatly if their masses differ widely.", "Wavevectors q are in the reciprocal axes of the conventional cell.", "The remaining notes are on the crystal's structure and ground state.", "The gap in r²SCAN is typically 20 to 30% too narrow, by our tests."], "structure": {"cell": {"a": 4.051, "c": 4.468}, "sites": [["Ba", "1a", 0, 0, 0], ["Nb", "1b", 0.5, 0.5, 0.4876], ["O", "2c", 0.5, 0, 0.5597], ["N", "1b", 0.5, 0.5, 0.0855]], "relaxed_in": "r²SCAN", "starting_structure": "a calculated one from the Open Quantum Materials Database"}, "values": {"conductivity_W_per_m_K": 10, "conductivity_by_axis_W_per_m_K": {"a": 11, "b": 11, "c": 7.5}, "isotopically_pure_conductivity_W_per_m_K": 10, "conductivity_in_100_nm_grains_W_per_m_K": 6.8, "conductivity_by_axis_within_one_100_nm_grain_W_per_m_K": {"a": 7.9, "b": 7.9, "c": 4.5}, "frequency_below_which_heat_is_carried_in_100_nm_grains_cm-1": {"50%": 136, "90%": 360}, "percent_of_heat_by_the_lowest_three_branches_in_100_nm_grains": 49, "lattice_thermal_diffusivity_mm2_per_s": 4.5, "isochoric_heat_capacity_MJ_per_m3_K": 2.26, "heat_carriers": {"median_free_path_nm": 24, "median_speed_km_per_s": 3.4, "median_lifetime_ps": 9.1, "percent_of_heat_capacity_that_carries_half_the_heat": 1.7}, "frequency_below_which_heat_is_carried_cm-1": {"50%": 76, "90%": 309}, "percent_of_heat_by_frequency_cm-1": {"0 to 50": 34, "50 to 100": 26, "100 to 150": 9, "150 to 200": 10, "200 to 250": 7, "250 to 300": 3, "300 to 350": 3, "350 to 400": 3, "over 400": 4}, "percent_of_heat_by_branch": {"1": 22, "2": 19, "3": 25, "4": 5, "5": 6, "6": 6, "7 to 15": 18}, "modes_that_carry_the_most_heat": [{"branch": 3, "at": "q = (0, 0, 1/13)", "equivalent_wavevectors": 2, "frequency_cm-1": 30, "speed_km_per_s": 5.0, "lifetime_ps": 210, "percent_of_heat": 4.0}, {"branch": 3, "at": "q = (1/15, 0, 0)", "equivalent_wavevectors": 4, "frequency_cm-1": 37, "speed_km_per_s": 6.4, "lifetime_ps": 58, "percent_of_heat": 3.4}, {"branch": 3, "at": "q = (1/15, 0, 1/13)", "equivalent_wavevectors": 8, "frequency_cm-1": 49, "speed_km_per_s": 6.0, "lifetime_ps": 36, "percent_of_heat": 3.2}, {"branch": 2, "at": "q = (1/15, 0, 0)", "equivalent_wavevectors": 4, "frequency_cm-1": 22, "speed_km_per_s": 3.9, "lifetime_ps": 130, "percent_of_heat": 2.8}, {"branch": 2, "at": "q = (1/15, 0, 1/13)", "equivalent_wavevectors": 8, "frequency_cm-1": 30, "speed_km_per_s": 3.6, "lifetime_ps": 69, "percent_of_heat": 2.3}, {"branch": 3, "at": "q = (1/15, 1/15, 1/13)", "equivalent_wavevectors": 8, "frequency_cm-1": 62, "speed_km_per_s": 6.0, "lifetime_ps": 21, "percent_of_heat": 1.7}, {"branch": 3, "at": "q = (1/15, 1/15, 0)", "equivalent_wavevectors": 4, "frequency_cm-1": 53, "speed_km_per_s": 6.4, "lifetime_ps": 32, "percent_of_heat": 1.6}, {"branch": 1, "at": "q = (1/15, 0, 0)", "equivalent_wavevectors": 4, "frequency_cm-1": 20, "speed_km_per_s": 3.9, "lifetime_ps": 72, "percent_of_heat": 1.5}], "heat_capacity_weighted_anharmonic_linewidth_percent_of_frequency": 1.8, "cubic_forces_at_classical_thermal_displacements_percent_of_harmonic": 14, "four_phonon_percent_of_heat_carrying_phonons_scattering": 6, "tunnelling_percent_of_conductivity": 3}, "ground_state": {"method": "r²SCAN", "program": "dft", "energy_above_hull_meV_per_atom": 25, "magnetic_order": "none"}, "notes_on_the_results": {"notes": ["The conductivity would be 6% higher without four-phonon scattering, and 1% lower in the relaxation-time approximation.", "Our own correction for the longest sound waves, which phono3py's mesh samples poorly, gives 10% of the conductivity.", "The grains' walls are taken to scatter every phonon. The conductivity in grains includes 0.27 W/(m K) of tunnelling, which was calculated again with the walls' scattering added to the modes' widths. The values by axis within one grain include tunnelling.", "By the fitted force constants, the lowest optical mode at Γ is 136 cm⁻¹, moving the atoms mostly along c, with 50% of its kinetic energy on Ba, 28% on Nb and 17% on O; and the lowest mode of the waves that double the cell, at R, is 76 cm⁻¹, moving the atoms mostly along c, with 84% of its kinetic energy on Ba. A mode can be low because its atoms are heavy, so these shares needn't show which atom is held most loosely.", "A separate calculation of its harmonic spectrum, by frozen waves, found no imaginary mode at its own wavevectors.", "The remaining notes are on the crystal's structure and ground state.", "The crystal lies 25 meV per atom above another structure of this formula, one from our own calculations in space group Pmc2_1."]}, "run_times": {"this_property": ["Drawing of randomly displaced supercells: 1 s on 4 vCPUs (AMD EPYC).", "r²SCAN single point, 138 runs: from 8 s (20 atoms, 16 k-points) to 24 s (30 atoms, 18 k-points) on 4 vCPUs (AMD EPYC), summing to 33 min.", "r²SCAN single point, 4 runs (30 atoms): from 12 s (36 k-points) to 15 s (48 k-points) on 16 vCPUs (AMD EPYC), summing to 56 s.", "r²SCAN DFPT permittivity and Born charges with their ground state (5 atoms, 192 k-points, further k-points of its own for the field's response): 22 s on 4 vCPUs (AMD EPYC).", "phono3py and FourPhonon, phonon Boltzmann transport with three-phonon scattering and randomly sampled four-phonon processes, after a fit of force constants to given forces (5 atoms, 2,925 three-phonon q-points): 2.8 min on 16 vCPUs (AMD EPYC).", "Together these used 3.2 vCPU-hours."]}}